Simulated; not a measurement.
{"formula": "LiBH4", "space_group": "Pnma", "property": "effective masses", "method": {"name": "r²SCAN without spin–orbit coupling or phonons, as the bare bands' conductivity masses, averaged over each edge's carriers at 300 K", "program": "The DFT code and BoltzTraP2 26.3.1", "known_error": "In our tests against HSE06 with spin–orbit coupling, r²SCAN's mean masses were 8% off for the electrons of 12 semiconductors and 13% off for the holes of nine, which were mostly too light."}, "notes": ["A carrier's mass is the harmonic mean over directions.", "The distance to the next band is the least at one k-point, among the states within 0.1 eV of the edge.", "The remaining notes are on the crystal's structure and ground state.", "The gap in r²SCAN is typically 20 to 30% too narrow, by our tests."], "structure": {"cell": {"a": 7.189, "b": 4.369, "c": 6.548}, "sites": [["Li", "4c", 0.1563, 0.25, 0.1138], ["B", "4c", 0.3105, 0.25, 0.4257], ["H", "4c", 0.4038, 0.25, 0.2695], ["H", "4c", 0.4105, 0.25, 0.5757], ["H", "8d", 0.2099, 0.0258, 0.4243]], "relaxed_in": "r²SCAN", "starting_structure": "a calculated one from the Materials Project"}, "values": {"electron_mass_mₑ": 1.5, "electron_masses_by_direction_mₑ": {"along b": 0.91, "along a": 1.6, "along c": 2.9}, "electron_density_of_states_mass_mₑ": 2.3, "effective_density_of_conduction_states_at_300_K_per_cm3": 8.5e+19, "conduction_bottom_at": "Γ", "distance_to_the_next_conduction_band_eV": 0.0, "hole_mass_mₑ": 2.6, "hole_masses_by_direction_mₑ": {"along b": 1.5, "along c": 3.0, "along a": 5.6}, "hole_density_of_states_mass_mₑ": 3.0, "effective_density_of_valence_states_at_300_K_per_cm3": 1.3e+20, "valence_top_at": "Γ", "distance_to_the_next_valence_band_eV": 0.06}, "ground_state": {"method": "r²SCAN", "program": "dft", "energy_above_hull_meV_per_atom": 0, "magnetic_order": "none"}, "run_times": {"this_property": ["r²SCAN single point with band energies, 6 runs (24 atoms, 48 k-points): from 5 s (bands at 60 k-points) to 8 s (bands at 320 k-points) on 16 vCPUs (AMD EPYC), summing to 37 s.", "BoltzTraP2, band interpolation and Boltzmann transport (24 atoms, 9 bands, 640 irreducible k-points): 20 s on 4 vCPUs (Intel Xeon).", "Together these used 11 vCPU-minutes."]}}